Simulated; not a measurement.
{"formula": "Mg4In", "space_group": "I4/m", "property": "relaxed structure and formation energy", "method": {"name": "r²SCAN", "program": "dft", "known_error": "On alloys and other crystals with few anions or none in our tests, it missed measured formation enthalpies by 0.05 eV per atom and volumes by 1.5% on average. Its competing phases and elements may have used one too. Put on one zero, their energies agreed within 0.13 meV per atom in nine of ten, but about one magnetic run in fifty ended in another state."}, "notes": ["A learned potential took the relaxation's first steps, and DFT finished it. No distortion of lower symmetry was looked for, except any that an order of spins or orbitals brings, so the crystal may be unstable against one.", "The hull is built from a list of measured and predicted phases of these elements, in the same method. Most of those were relaxed by a learned potential and then loosely by DFT, which in a few left the potential's cell as it was.", "The states at the Fermi level are averaged over about 0.1 eV.", "The formation energy is relative to hcp Mg and tetragonal In.", "Our list of phases has no other structure of this formula, so none was compared."], "values": {"formation_energy_eV_per_atom": -0.071, "energy_above_hull_meV_per_atom": 18, "cohesive_energy_eV_per_atom": 1.92, "band_gap_eV": 0.0, "states_at_fermi_level_per_eV_per_atom": 0.38, "unenhanced_sommerfeld_coefficient_mJ_per_K2_per_mol_of_atoms": 0.89, "density_g_per_cm3": 3.14, "volume_Å3_per_atom": 22.46, "magnetic_order": "none", "dimensions_of_bonding": 3, "is_polar": false, "nearest_neighbours_Å": {"Mg–In": 3.14}, "neighbours": {"Mg": "3 In (1 at 3.14 and 2 at 3.18 Å) and 9 Mg (3 at 3.16 and 6 at 3.17 Å) [cuboctahedron]", "In": "12 Mg (4 at 3.14 and 8 at 3.18 Å) [cuboctahedron]"}, "lowest_mixture_of_other_formulas": [{"formula": "Mg3In", "space_group": "Pm-3m", "share_of_atoms": 0.8, "formation_energy_eV_per_atom": -0.111, "structure_is_from": "the Materials Project"}, {"formula": "Mg", "share_of_atoms": 0.2}], "energy_above_that_mixture_meV_per_atom": 18}, "structure": {"cell": {"a": 7.062, "c": 4.504}, "sites": [["Mg", "8h", 0.1989, 0.398, 0], ["In", "2a", 0, 0, 0]], "relaxed_in": "r²SCAN", "before_relaxation": {"source": "a calculated one from the Alexandria database", "space_group": "I4/m", "cell": {"a": 7.159, "c": 4.477}, "sites": [["Mg", "8h", 0.1991, 0.3993, 0], ["In", "2a", 0, 0, 0]]}}, "notes_on_the_results": {"notes": ["The relaxed crystal is itself among the listed phases, one from Alexandria.", "No moments survive from a start with parallel spins."]}, "run_times": {"relaxation_and_ground_state": ["The learned potential PET-MAD, first guess at the structure, which DFT may not use (5 atoms): 8 s on 4 vCPUs (Intel Xeon).", "r²SCAN single point, 4 runs (5 atoms): from 6 s (320 k-points, light settings) to 12 s (768 k-points) on 4 vCPUs (AMD EPYC), summing to 33 s.", "r²SCAN relaxation (5 atoms, 320 k-points, 4 steps): 11 s on 4 vCPUs (AMD EPYC).", "r²SCAN relaxation (5 atoms, 768 k-points, 5 steps): 8 s on 16 vCPUs (AMD EPYC).", "r²SCAN single point with band energies (5 atoms, 384 k-points, bands at 282 k-points): 16 s on 4 vCPUs (AMD EPYC).", "Together these used 6.7 vCPU-minutes."]}}